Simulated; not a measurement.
{"formula": "C32H34", "space_group": "P-1", "property": "effective masses", "method": {"name": "r²SCAN+rVV10 without spin–orbit coupling or phonons, as the bare bands' conductivity masses, averaged over each edge's carriers at 300 K", "program": "The DFT code and BoltzTraP2 26.3.1"}, "notes": ["A carrier's mass is the harmonic mean over directions.", "The distance to the next band is the least at one k-point, among the states within 0.1 eV of the edge.", "A density-of-states mass gives the effective density of states at 300 K, and can lie under the conductivity mass where a band isn't parabolic.", "Values are capped at 50 mₑ. A heavier mass is only rough, and the interpolation's noise can make it far too light.", "Coordinates of k are in the reciprocal axes of the conventional cell.", "The remaining notes are on the crystal's structure and ground state.", "In a crystal of molecules, the gap in r²SCAN+rVV10 was typically 35 to 45% narrower than by G₀W₀ in our tests."], "values": {"electron_mass_mₑ": 7.6, "electron_masses_by_direction_mₑ": {"at 22° from [111]": 4.2, "at 22° from [10−1]": 8.7, "at 14° from [1−11]": 25}, "electron_density_of_states_mass_mₑ": 8.0, "effective_density_of_conduction_states_at_300_K_per_cm3": 5.7e+20, "conduction_bottom_at": "near k = (−0.37, 0.49, 0.13)", "distance_to_the_next_conduction_band_eV": 0.06, "hole_mass_mₑ": 25, "hole_masses_by_direction_mₑ": {"along b": 8.7, "at 15° from [101]": "over 50", "at 20° from [10−1]": "over 50"}, "hole_density_of_states_mass_mₑ": 15, "effective_density_of_valence_states_at_300_K_per_cm3": 1.4e+21, "valence_top_at": "zone-boundary point k = (0, 0.5, −0.5)", "distance_to_the_next_valence_band_eV": 0.23}, "structure": {"cell": {"a": 6.036, "b": 8.764, "c": 10.576, "alpha": 97.09, "beta": 97.24, "gamma": 97.69}, "sites": [["C", "2i", 0.019, 0.0597, 0.2657], ["C", "2i", 0.0461, 0.9163, 0.304], ["C", "2i", 0.093, 0.5972, 0.6175], ["C", "2i", 0.0922, 0.6624, 0.8623], ["C", "2i", 0.1171, 0.1617, 0.6357], ["C", "2i", 0.1324, 0.4736, 0.4048], ["C", "2i", 0.1708, 0.8714, 0.7124], ["C", "2i", 0.1626, 0.5012, 0.8704], ["C", "2i", 0.1907, 0.7073, 0.7407], ["C", "2i", 0.2234, 0.5688, 0.5196], ["C", "2i", 0.2406, 0.7784, 0.9708], ["C", "2i", 0.3103, 0.0966, 0.6171], ["C", "2i", 0.3364, 0.953, 0.6549], ["C", "2i", 0.3979, 0.517, 0.8243], ["C", "2i", 0.4338, 0.6855, 0.7961], ["C", "2i", 0.4762, 0.7955, 0.9246], ["H", "2i", 0.0885, 0.3362, 0.1385], ["H", "2i", 0.0438, 0.4092, 0.8083], ["H", "2i", 0.0937, 0.2717, 0.6032], ["H", "2i", 0.1477, 0.1186, 0.2183], ["H", "2i", 0.1965, 0.866, 0.2874], ["H", "2i", 0.1692, 0.473, 0.9682], ["H", "2i", 0.1779, 0.8899, 0.9819], ["H", "2i", 0.2392, 0.456, 0.3308], ["H", "2i", 0.2431, 0.7343, 0.0631], ["H", "2i", 0.3993, 0.6218, 0.5324], ["H", "2i", 0.3965, 0.4341, 0.7381], ["H", "2i", 0.4411, 0.1571, 0.572], ["H", "2i", 0.3921, 0.2362, 0.0069], ["H", "2i", 0.4876, 0.9038, 0.6383], ["H", "2i", 0.4385, 0.2914, 0.2661], ["H", "2i", 0.4702, 0.0848, 0.0903], ["H", "2i", 0.4684, 0.5039, 0.1032]], "relaxed_in": "r²SCAN+rVV10", "starting_structure": "a measured one from the Crystallography Open Database"}, "ground_state": {"method": "r²SCAN+rVV10", "program": "dft", "energy_above_hull_meV_per_atom": 123, "magnetic_order": "none"}, "notes_on_the_results": {"notes": ["The valence band comes within 0.02 eV of its top at a point near k = (−0.37, 0.49, 0.13) too.", "Holes, whose edge lies at the zone-boundary point k = (0, 0.5, −0.5): 8.70 mₑ along b, 400 at 15° from [101] and 1300 at 20° from [10−1], with a harmonic mean of 25.4. Their band comes within 0.02 eV of that edge at a point near k = (−0.37, 0.49, 0.13), where the gap counts as direct. Their density-of-states mass, with all bands and valleys, is 14.8 mₑ. At the edge's own wavevector, the next band lies 0.31 eV lower. Among the states within 0.1 eV of the edge, that vertical distance falls to about 0.23 eV.", "The remaining notes are on the crystal's structure and ground state.", "Its volume ends 7% smaller than in the measured structure from which it began. The calculation leaves out thermal and zero-point expansion."], "on_the_method": {"known_error": "We have no test on crystals of molecules or on bands as narrow as its electrons' and holes', whose masses depend strongly on the functional, and whose real carriers often hop as small polarons."}}, "run_times": {"this_property": ["r²SCAN+rVV10 single point with band energies, 5 runs (66 atoms, 16 k-points): from 9 s (bands at 1 k-point) to 46 s (bands at 320 k-points) on 16 vCPUs, summing to 2.4 min.", "BoltzTraP2, band interpolation and Boltzmann transport (66 atoms, 5 bands, 307 irreducible k-points): 3 s on 4 vCPUs (Intel Xeon).", "Together these used 39 vCPU-minutes."]}}